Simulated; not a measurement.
{"formula": "CuAs2O6", "space_group": "C2/m", "property": "band gap and magnetic moments under pressure", "method": {"name": "r²SCAN, from cells of slightly less and more volume with the shape and atoms relaxed, at 0 K", "program": "dft", "known_error": "In our tests of r²SCAN on nine mostly stiff crystals without moments, the gap's dE/d ln V was on average 1.0 eV from the measured one and its dE/dP 7 meV per GPa, though a soft crystal's error per GPa can be many times that, and those tests say nothing of a magnet's slopes."}, "notes": ["The remaining notes are on the crystal's structure and ground state.", "r²SCAN can choose the wrong magnetic order, or give one to a crystal that really has none."], "caution": "The crystal's structure or ground state is in some doubt; see the notes after the results.", "structure": {"cell": {"a": 4.89, "b": 8.124, "c": 4.526, "beta": 96.08}, "sites": [["Cu", "2a", 0, 0, 0], ["As", "4h", 0, 0.334, 0.5], ["O", "4i", 0.3878, 0, 0.7229], ["O", "8j", 0.1623, 0.1807, 0.2749]], "relaxed_in": "r²SCAN", "starting_structure": "a calculated one, made by putting other elements into a structure from the Materials Project or the Crystallography Open Database and relaxing it with the learned potential PET-OMat"}, "values": {"gap_slope_with_pressure_meV_per_GPa": -18.3, "gap_slope_with_log_volume_eV": 2.51, "least_direct_gap_slope_with_log_volume_eV": 2.54, "log_moment_slope_with_log_volume": -0.03, "hydrostatic_bulk_modulus_GPa": 137}, "ground_state": {"method": "r²SCAN", "program": "dft", "energy_above_hull_meV_per_atom": 0, "band_gap_eV": 0.87, "magnetic_order": "antiferromagnetic"}, "notes_on_the_results": {"notes": ["With 2% less and more volume (steps of 0.02 in ln V), and the shape and atoms relaxed, in the same magnetic order, the pressure changes by +2.94 and −2.54 GPa, which is a bulk modulus of 137 GPa. Each 1% of volume changes a by 0.28%, b by 0.12% and c by 0.66%, and the angles too.", "The r²SCAN gap changes by −53 meV when squeezed and by +47 meV when stretched, so dE/d ln V is 2.51 eV and dE/dP is −18.3 meV per GPa.", "The least direct gap changes by −54 meV when squeezed and by +48 meV when stretched, so its dE/d ln V is 2.54 eV and its dE/dP is −18.6 meV per GPa.", "The integral of the spin density's size, which is 0.11 μB per atom, changes by +0.05% when squeezed and by −0.09% when stretched, so d ln m/d ln V is −0.03.", "The remaining notes are on the crystal's structure and ground state.", "The crystal's relaxation began in space group P-31m with 9 atoms in the primitive cell, and didn't keep that symmetry.", "Learned potentials relaxed some other structures of this formula and put them higher, and DFT didn't calculate them, so one may still be lower.", "Against the structure on which the magnetic orders were first compared, the lowest one's relaxation strains the crystal by up to 6.8% and shifts atoms by up to 0.12 Å.", "Without a U, the gap in r²SCAN of a compound with moments on an open d shell can be several times too narrow."]}, "run_times": {"this_property": ["r²SCAN relaxation in a fixed cell, 7 runs (18 atoms, 224 k-points, spin-polarised): from 15 s (1 step) to 37 s (5 steps) on 16 vCPUs (AMD EPYC), summing to 3.1 min.", "r²SCAN single point with band energies, 3 runs (18 atoms, 224 k-points, spin-polarised): from 13 s (bands at 78 k-points) to 16 s (bands at 64 k-points) on 16 vCPUs (AMD EPYC), summing to 45 s.", "Together these used 61 vCPU-minutes."]}}